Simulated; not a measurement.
{"formula": "CsRbPbS2", "space_group": "C2/m", "property": "refractive index and optical absorption", "method": {"name": "r²SCAN+rVV10 by independent particles, moved to HSE06's gap, without excitons, local fields, phonons or spin–orbit coupling", "program": "dft", "known_error": "In our tests on 54 crystals with direct gaps over 1.2 eV, it missed the refractive index measured below the gap by 3% on average, while Abbe numbers were about a quarter too high, and absorption near the edge was often only half the measured."}, "notes": ["If p, d or f levels of Pb form a band edge, spin–orbit coupling mixes them, which can brighten a weak or forbidden transition, though not one that parity forbids, and can shrink the spread between polarisations.", "The onsets share the error of HSE06's gap. In our tests on 150 semiconductors to which it gave 1 to 4 eV, HSE06 missed the measured gap by 0.3 eV on average, and was up to about 1 eV too narrow in ionic ones.", "Coordinates of k are in the reciprocal axes of the conventional cell."], "caution": "The crystal's structure or ground state is in some doubt; see the notes after the results.", "structure": {"cell": {"a": 16.801, "b": 4.423, "c": 11.296, "beta": 102.09}, "sites": [["Cs", "4i", 0.1298, 0, 0.1194], ["Rb", "4i", 0.1627, 0, 0.5684], ["Pb", "4i", 0.4901, 0, 0.3305], ["S", "4i", 0.0594, 0, 0.8097], ["S", "4i", 0.3555, 0, 0.652]], "relaxed_in": "r²SCAN+rVV10", "starting_structure": "a calculated one from the Alexandria database"}, "values": {"refractive_index_at_long_wavelengths": 2.1, "electronic_permittivity": 4.39, "refractive_index_at_589_nm": 2.27, "refractive_index_at_589_nm_by_polarisation": {"at 6° from c": 2.11, "nearly perpendicular to the bc plane": 2.25, "along b": 2.47}, "birefringence_at_long_wavelengths": 0.094, "birefringence_at_589_nm": 0.362, "abbe_number": null, "onset_of_direct_absorption_at_1_per_μm_eV": 1.89, "onset_above_band_gap_eV": 0.31, "onset_of_direct_absorption_at_10_per_μm_eV": 3.52, "direct_absorption_at_589_nm_per_μm": 4.0, "efficiency_of_an_ideal_solar_cell_0.5_μm_thick_by_direct_absorption_percent": 19.8}, "ground_state": {"method": "r²SCAN+rVV10", "program": "dft", "energy_above_hull_meV_per_atom": 79, "magnetic_order": "none"}, "notes_on_the_results": {"notes": ["Every transition is moved up by 0.40 eV, which makes the least direct gap 1.89 eV, as in HSE06. The band gap in HSE06 is 1.58 eV, and without phonons nothing is absorbed between the two.", "The transition across r²SCAN+rVV10's least direct gap, at a point near k = (1, 0, −0.22), is weak: its Kane energy 2|p|²/m is 0.20 eV, as a mean over polarisations. The first transition at that point whose mean Kane energy is 1 eV or more lies 1.68 eV higher.", "Some polarisation reaches 1 per μm at 1.89 eV, and at 2.58 eV all of them do, a spread of 0.69 eV. The first polarisation lies nearly perpendicular to the ab plane and the last at 5° from a, 83° apart.", "Up to 9 eV, the mean ε₂, smoothed by 0.1 eV, has peaks of 0.96 at 2.2 eV, 4.7 at 3.8 eV and 5.9 at 5.4 eV.", "Light of 589 nm lies above the direct gap, so the index there is the real part of a complex one, which we haven't tested and which can change fast with the wavelength. The mean index doesn't rise from 656 nm to 486, where it is 2.43 and 2.27, so it has no Abbe number.", "Sunlight (AM1.5G) offers 26.2 mA/cm² above the band gap of 1.58 eV, of which a film 500 nm thick on a mirror, with no reflection at its front, absorbs 16.9 by direct transitions. With only the radiative loss of a perfect absorber with that gap, a film's efficiency would be 19.8%. With so indirect a gap a real film also absorbs with a phonon's help, as silicon does, and could be far more efficient.", "Spin–orbit coupling, which is left out, narrows the band gap by 0.05 eV, but hardly changes the least direct one.", "The remaining notes are on the crystal's structure and ground state.", "Spin–orbit coupling narrows the gap in r²SCAN+rVV10 little, if at all. In our tests on such compounds of Pb, Bi or Po, that gap was typically 20 to 30% narrower than HSE06's, which may itself be too wide."]}, "run_times": {"this_property": ["HSE06 single point with band energies (10 atoms, 48 k-points, bands at 2 k-points): 26 s on 32 vCPUs (Intel Xeon).", "r²SCAN+rVV10 single point with independent-particle optics (10 atoms, 60 k-points, 113 bands, k·p interpolation between the k-points): 67 s on 4 vCPUs (Intel Xeon).", "r²SCAN+rVV10 single point with independent-particle optics (10 atoms, 60 k-points, 1 k-point for the optics, 19 empty bands): 44 s on 4 vCPUs (Intel Xeon).", "Together these used 21 vCPU-minutes."]}}